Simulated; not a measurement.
{"material": "amorphous SiO₂/largely crystalline HfO₂ with an oxide layer of 75% Eu and 25% Rb", "family": "dipole layers between amorphous silica and largely crystalline hafnia", "design": {"dopant": "Rb", "codopant": "Eu", "share": 75}, "added_cations_1e14_per_cm2": {"Eu": 5.44, "Rb": 1.81}, "method": "Learned potentials made this structure. NEP89 quenched the two films, and PET-MAD relaxed them, and then, with every mass set to 25 u, melted the middle of the stack at 5000 K, held it at 3200 K for 4.5 ps, cooled it to 1400 K in 9 ps and then to 100 K, and relaxed it. r²SCAN in VASP at 420 eV (PAW, Γ point, dipole correction) then relaxed it for up to 12 steps, towards 0.12 eV/Å. Atoms tagged 0 stayed where the potentials put them, and those tagged 2 moved as one body. A threshold shift is the vacuum step of a blank, which is the same stack with a layer of HfO₂, less this stack's. The learned potential is poor for open 4f shells, so it melted Y in place of Eu, and only the DFT relaxation tells the two apart. There Eu is trivalent, with its 4f electrons held in the core, so their levels are left out of the gap. Our DFT code has no PAW file of Eu, Gd or Yb with 4f in the core, so VASP calculated these cells. The undoped ones are our DFT code's.", "check_against_measurements": "This method missed its check: for six elements, differences between mean shifts were 0.32 V off, where 0.25 was allowed and predicting no change gives 0.44. That supports a large change's direction, and not its size. The other quantities are unchecked. No measured shift was compared for Eu. No measured shift was compared for Rb.", "limits": "There is no silicon channel, gate metal or fixed charge, and the layer was put at the interface by hand. The potentials have no explicit long-range electrostatics. PET-MAD's energies favour large dipoles more than r²SCAN's do, so it probably exaggerates differences between layers. The slab's free faces can set its gap. The melt's height is fixed by an assumed volume for each oxide, which the added thickness mostly repeats.", "note": "This is one small glass. Its step scatters from glass to glass by 0.6 to 1.2 V, depending on the layer, so only the mean of many is a prediction. A state's shares are of its weight inside VASP's PAW spheres, and another division would give other shares.", "zero_of_the_shifts": "The blank only adds HfO₂ to HfO₂, which should shift nothing, yet its vacuum step lies 0.26 ± 0.05 V from that of the stack with no layer, for an unknown cause. So the zero of these shifts is unsure by about that much, and those from the blank were mostly more negative than the measured ones.", "threshold_shift_of_all_cells_V": {"mean": -0.809, "standard_error": 0.083, "cells": 127, "mean_from_the_stack_with_no_layer": -0.547}, "r2SCAN": {"vacuum_step_hafnia_less_silica_eV": -0.473, "slab_gap_eV": 4.077, "highest_filled_state_shares": {"Si": 0.0, "O": 0.96, "Hf": 0.02, "Eu": 0.02, "Rb": 0.0}, "lowest_empty_state_shares": {"Si": 0.0, "O": 0.14, "Hf": 0.85, "Eu": 0.0, "Rb": 0.0}, "threshold_shift_V": -0.794, "largest_force_left_eV_per_angstrom": 0.21, "dopants": {"Eu": {"effective_coordination_number": 5.36, "oxygen_bond_angstrom": 2.314, "share_of_its_oxygens_on_Si": 0.44, "share_of_its_oxygens_on_Hf": 0.56}, "Rb": {"effective_coordination_number": 8.59, "oxygen_bond_angstrom": 3.105, "share_of_its_oxygens_on_Si": 0.74, "share_of_its_oxygens_on_Hf": 0.26}}, "Si_O_Si_bridges": 43, "oxygens_on_one_Si": 10, "O_O_bonds": 0}, "structure_from_the_learned_potentials": {"cell_angstrom": [10.5, 10.5, 29.0], "elements": "Si O Si O O O O O O Si O O Si O O O Si O O O Si O O O Si O O O O O Si O Si Si Si Si Si Si O O O O O Si Si O O O Si O O Si O Si Si O O Si O Si O O O O Si O O O O O Si O O O O Hf O O O O Hf O O Hf O Hf Hf O O O O O Hf O Hf O Hf O Hf Hf Hf O Hf O Hf O Hf O Hf O O Hf O O Hf O Hf O O O O O O Hf Hf Hf Hf O O O O Hf O O O O O O O O O Hf O O O Eu O Rb O Eu O Eu O Eu Eu O O O Rb O Eu O", "tags": "110101100111101110000000111110101111000111001001001010011001101110010001122221121222121211112112111212122211222112112211121112211222222211112212111111111111111111", "positions_angstrom": [[8.735, 4.327, 12.358], [7.718, 1.917, 10.257], [9.562, 9.841, 6.34], [0.067, 8.218, 11.859], [8.583, 8.67, 5.732], [9.731, 4.036, 11.082], [0.563, 1.905, 11.948], [3.155, 3.699, 7.895], [9.185, 4.072, 5.635], [3.128, 5.041, 11.365], [3.32, 1.574, 12.755], [7.806, 0.24, 12.307], [7.902, 7.774, 9.466], [2.905, 9.26, 7.628], [1.459, 7.474, 9.445], [7.816, 6.156, 9.651], [2.543, 8.692, 9.176], [1.441, 1.63, 7.331], [7.373, 2.01, 5.815], [2.531, 6.176, 7.345], [7.741, 3.559, 6.266], [5.068, 5.57, 7.625], [2.299, 7.861, 5.404], [6.284, 1.317, 8.086], [4.54, 2.619, 12.781], [1.281, 2.895, 9.61], [1.498, 9.715, 10.024], [5.441, 6.33, 10.621], [8.252, 2.796, 12.828], [8.574, 0.166, 7.357], [5.287, 7.943, 10.782], [7.752, 3.458, 7.922], [3.57, 7.73, 13.124], [6.947, 2.613, 9.026], [6.656, 5.271, 10.406], [7.418, 1.754, 11.878], [7.122, 0.737, 6.83], [2.515, 6.272, 5.727], [0.587, 4.054, 7.351], [3.173, 6.36, 12.311], [7.299, 4.893, 11.814], [1.685, 4.392, 11.676], [2.121, 0.061, 5.427], [1.067, 1.28, 5.762], [8.164, 10.066, 13.742], [4.037, 5.784, 5.25], [10.129, 0.573, 5.427], [4.217, 3.933, 11.814], [3.575, 5.255, 8.179], [0.416, 9.106, 6.852], [9.405, 8.374, 9.573], [7.108, 8.424, 6.431], [9.351, 5.385, 13.391], [5.492, 5.781, 6.064], [1.964, 9.177, 6.302], [4.042, 8.501, 9.823], [2.432, 8.825, 13.094], [1.657, 3.068, 8.067], [7.347, 8.009, 7.99], [0.663, 3.243, 11.116], [6.764, 8.518, 10.397], [6.373, 9.893, 6.272], [4.172, 7.451, 14.599], [5.07, 3.12, 14.202], [0.375, 8.412, 10.32], [0.985, 2.749, 5.053], [1.237, 5.369, 5.179], [6.104, 3.881, 9.673], [6.233, 7.219, 5.798], [6.572, 4.59, 5.738], [0.334, 4.105, 5.75], [5.808, 1.89, 11.985], [9.735, 10.183, 14.072], [2.42, 8.151, 22.127], [0.657, 3.218, 23.942], [4.169, 7.038, 22.413], [5.915, 5.631, 21.928], [0.678, 1.45, 20.282], [4.229, 1.541, 20.314], [7.673, 0.411, 23.879], [5.962, 0.282, 19.836], [4.165, 3.222, 23.94], [0.664, 0.409, 23.885], [4.163, 1.787, 22.415], [7.663, 4.375, 19.988], [0.669, 7.035, 22.42], [9.315, 5.663, 19.803], [7.661, 3.221, 23.938], [7.299, 0.294, 14.942], [9.557, 6.904, 18.211], [4.429, 0.23, 15.474], [9.406, 1.441, 18.395], [9.411, 4.37, 23.515], [0.756, 2.304, 16.644], [5.929, 5.404, 19.781], [2.407, 0.374, 21.93], [0.683, 2.685, 18.513], [2.198, 4.022, 18.674], [7.728, 2.841, 18.561], [2.411, 4.37, 23.515], [2.388, 10.478, 19.825], [5.913, 2.902, 22.12], [0.622, 8.118, 17.534], [4.162, 5.662, 23.881], [0.659, 1.784, 22.413], [4.175, 8.47, 23.942], [9.502, 0.014, 19.735], [0.708, 9.38, 19.686], [5.914, 4.372, 23.509], [7.669, 8.47, 23.94], [5.92, 8.154, 22.118], [4.198, 8.042, 18.308], [0.684, 6.382, 20.318], [9.412, 5.63, 21.934], [2.527, 5.671, 19.795], [3.852, 2.551, 16.709], [9.422, 9.623, 23.511], [9.422, 8.152, 22.126], [5.904, 3.906, 18.277], [4.184, 4.39, 20.087], [7.634, 9.597, 19.635], [0.674, 8.467, 23.947], [4.131, 6.934, 20.22], [4.155, 2.864, 18.686], [2.782, 0.753, 16.444], [7.664, 1.786, 22.409], [5.922, 9.62, 23.51], [7.659, 6.878, 20.21], [2.449, 6.908, 18.148], [5.916, 0.378, 21.928], [7.66, 5.663, 23.887], [7.669, 7.038, 22.414], [4.166, 0.411, 23.883], [2.41, 2.898, 22.13], [9.418, 0.377, 21.923], [2.405, 5.626, 21.932], [2.477, 1.395, 18.468], [9.578, 9.521, 17.569], [9.7, 4.022, 18.688], [4.275, 9.52, 19.692], [0.663, 5.659, 23.892], [2.42, 9.62, 23.515], [7.612, 1.583, 20.281], [9.411, 2.905, 22.122], [7.768, 8.483, 13.912], [5.894, 1.976, 15.801], [5.733, 8.881, 17.18], [3.838, 1.183, 9.897], [5.781, 6.686, 18.257], [9.86, 7.491, 13.775], [4.914, 8.356, 12.299], [1.505, 0.287, 13.039], [7.921, 2.514, 16.592], [7.631, 8.033, 18.172], [5.628, 9.012, 15.0], [3.287, 5.386, 9.761], [0.41, 7.592, 15.725], [1.38, 0.389, 15.194], [2.729, 4.796, 15.268], [5.9, 1.423, 18.24], [9.618, 0.925, 16.083], [2.556, 9.452, 17.644]]}, "structure_after_r2SCAN": {"cell_angstrom": [10.5, 10.5, 29.0], "elements": "Si O Si O O O O O O Si O O Si O O O Si O O O Si O O O Si O O O O O Si O Si Si Si Si Si Si O O O O O Si Si O O O Si O O Si O Si Si O O Si O Si O O O O Si O O O O O Si O O O O Hf O O O O Hf O O Hf O Hf Hf O O O O O Hf O Hf O Hf O Hf Hf Hf O Hf O Hf O Hf O Hf O O Hf O O Hf O Hf O O O O O O Hf Hf Hf Hf O O O O Hf O O O O O O O O O Hf O O O Eu O Rb O Eu O Eu O Eu Eu O O O Rb O Eu O", "tags": "110101100111101110000000111110101111000111001001001010011001101110010001122221121222121211112112111212122211222112112211121112211222222211112212111111111111111111", "positions_angstrom": [[8.84, 4.141, 12.364], [7.955, 1.818, 10.121], [9.562, 9.841, 6.34], [0.054, 7.965, 11.627], [8.583, 8.67, 5.732], [9.806, 3.855, 11.065], [0.698, 1.728, 11.94], [3.155, 3.699, 7.895], [9.185, 4.072, 5.635], [3.244, 4.756, 11.323], [3.573, 1.123, 12.462], [8.148, 0.029, 12.08], [7.926, 7.771, 9.452], [2.905, 9.26, 7.628], [1.445, 7.426, 9.24], [7.917, 6.15, 9.657], [2.587, 8.604, 9.135], [1.441, 1.63, 7.331], [7.373, 2.01, 5.815], [2.531, 6.176, 7.345], [7.741, 3.559, 6.266], [5.068, 5.57, 7.625], [2.299, 7.861, 5.404], [6.284, 1.317, 8.086], [4.714, 2.256, 12.517], [1.327, 2.814, 9.6], [1.574, 9.601, 10.057], [5.541, 6.22, 10.615], [8.29, 2.606, 12.751], [8.574, 0.166, 7.357], [5.308, 7.819, 10.763], [7.752, 3.458, 7.922], [3.638, 7.343, 13.17], [7.031, 2.563, 9.033], [6.803, 5.215, 10.432], [7.63, 1.52, 11.713], [7.122, 0.737, 6.83], [2.515, 6.272, 5.727], [0.587, 4.054, 7.351], [3.507, 5.894, 12.433], [7.456, 4.845, 11.84], [1.764, 4.234, 11.69], [2.121, 0.061, 5.427], [1.067, 1.28, 5.762], [8.526, 9.778, 13.484], [4.037, 5.784, 5.25], [10.129, 0.573, 5.427], [4.242, 3.505, 11.512], [3.575, 5.255, 8.179], [0.416, 9.106, 6.852], [9.408, 8.442, 9.423], [7.108, 8.424, 6.431], [9.551, 5.079, 13.438], [5.492, 5.781, 6.064], [1.964, 9.177, 6.302], [4.072, 8.345, 9.768], [2.262, 8.131, 13.061], [1.657, 3.068, 8.067], [7.347, 8.009, 7.99], [0.742, 3.083, 11.128], [6.767, 8.46, 10.41], [6.373, 9.893, 6.272], [4.346, 7.208, 14.607], [5.24, 2.843, 13.896], [0.371, 8.32, 10.148], [0.985, 2.749, 5.053], [1.237, 5.369, 5.179], [6.243, 3.817, 9.74], [6.233, 7.219, 5.798], [6.572, 4.59, 5.738], [0.334, 4.105, 5.75], [6.007, 1.565, 11.721], [10.107, 9.837, 13.798], [3.009, 7.784, 21.803], [1.246, 2.851, 23.618], [4.758, 6.67, 22.09], [6.503, 5.264, 21.604], [1.247, 1.106, 19.984], [4.825, 1.2, 20.017], [8.262, 0.044, 23.555], [6.527, -0.046, 19.525], [4.754, 2.855, 23.616], [1.252, 0.042, 23.561], [4.751, 1.42, 22.092], [8.238, 4.051, 19.645], [1.258, 6.668, 22.096], [9.898, 5.333, 19.499], [8.249, 2.854, 23.614], [7.72, 0.038, 14.691], [10.162, 6.59, 17.963], [4.85, 0.023, 15.184], [9.974, 1.154, 18.116], [10.0, 4.003, 23.191], [1.414, 1.936, 16.414], [6.5, 5.076, 19.462], [2.996, 0.007, 21.606], [1.258, 2.357, 18.282], [2.749, 3.693, 18.43], [8.287, 2.521, 18.272], [2.999, 4.003, 23.191], [2.959, 10.129, 19.523], [6.501, 2.535, 21.796], [1.209, 7.825, 17.336], [4.75, 5.294, 23.558], [1.247, 1.417, 22.089], [4.764, 8.103, 23.618], [10.048, -0.309, 19.425], [1.254, 9.055, 19.435], [6.502, 4.004, 23.185], [8.257, 8.103, 23.616], [6.508, 7.787, 21.795], [4.737, 7.718, 18.021], [1.269, 6.051, 20.021], [10.0, 5.263, 21.61], [3.099, 5.344, 19.502], [4.347, 2.279, 16.481], [10.01, 9.256, 23.187], [10.011, 7.785, 21.803], [6.457, 3.584, 17.975], [4.761, 4.071, 19.783], [8.191, 9.28, 19.316], [1.262, 8.1, 23.624], [4.701, 6.599, 19.916], [4.719, 2.539, 18.43], [3.209, 0.501, 16.182], [8.253, 1.419, 22.085], [6.51, 9.252, 23.186], [8.225, 6.524, 19.898], [3.0, 6.594, 17.872], [6.505, 0.011, 21.604], [8.248, 5.296, 23.563], [8.257, 6.67, 22.09], [4.754, 0.044, 23.56], [2.999, 2.531, 21.806], [10.006, 0.01, 21.6], [2.994, 5.259, 21.608], [3.054, 1.086, 18.226], [10.148, 9.231, 17.334], [10.31, 3.705, 18.409], [4.847, 9.2, 19.376], [1.252, 5.292, 23.568], [3.009, 9.253, 23.192], [8.19, 1.237, 19.974], [10.0, 2.538, 21.798], [8.092, 8.211, 13.638], [6.366, 1.799, 15.496], [6.201, 8.587, 16.893], [3.852, 1.108, 9.6], [6.297, 6.356, 17.948], [10.344, 7.189, 13.64], [4.847, 8.181, 12.277], [1.723, -0.114, 12.732], [8.487, 2.273, 16.311], [8.19, 7.697, 17.824], [5.974, 8.725, 14.701], [3.324, 5.346, 9.778], [0.954, 7.265, 15.564], [1.83, 0.036, 14.912], [3.069, 4.518, 15.263], [6.479, 1.116, 17.944], [10.126, 0.631, 15.807], [3.044, 9.172, 17.402]]}, "run_times": ["melt and quench of 2 cells with the learned potential PET-MAD, 64 runs (162 atoms): 2,958 to 5,435 s each on 4 vCPUs (AMD EPYC, Intel Xeon).", "r²SCAN relaxation in VASP, 127 runs (162 atoms): 1,085 to 6,194 s each on 16 vCPUs (AMD EPYC, Intel Xeon).", "HSE06 single point in VASP, 4 runs (162 atoms): 1,265 to 1,934 s each on 16 vCPUs (AMD EPYC, Intel Xeon)."]}